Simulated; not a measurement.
{"formula": "YSc2Pd2", "space_group": "P4/mbm", "property": "optical response and colour of a metal", "method": {"name": "r²SCAN", "program": "dft", "known_error": "In our tests on 21 metals, its reflectance near 633 nm missed the measured one by 4 percentage points in the median, but by 19 to 28 in copper, TiN and AuAl₂, and in an earlier test by 38 in VN."}, "notes": ["The spectrum is that of independent particles, without local fields or spin–orbit coupling. The free electrons' damping isn't calculated, but taken as 0.1 eV. The transitions between bands are smeared by 0.1 eV, and their lifetimes, which would smooth peaks and dips, are left out.", "A reflectance is a flat surface's at normal incidence, and the colour is that of its mirror reflection in daylight. They and ε are means over polarisations. The film is free-standing and has that mean ε, and the sunlight is AM1.5G. The sphere is far smaller than the wavelength, and a value for a range is a mean over photon energy. The dip is the lowest clear local minimum from 390 to 750 nm, and its place is only rough.", "The lowest plasmon is taken as the first energy at which ε₁ rises through zero with an ε₂ under 2, or under 5 if that zero is sharp. The strongest peak of energy loss can lie far higher. Over 8 eV ε₁ often grazes zero, so the plasmon can be many eV wide, and another zero could have counted. Its energy hasn't been tested against measurement."], "values": {"unscreened_plasma_energy_of_free_electrons_eV": 2.48, "least_unscreened_plasma_energy_over_polarisations_eV": 2.08, "polarisation_of_plasmon_and_onset": "along c", "lowest_plasmon_eV": 10.2, "interband_onset_eV": null, "reflectance_percent": {"450 nm": 42, "550 nm": 50, "633 nm": 54, "650 nm": 56}, "permittivity_at_633_nm": {"ε1": -3.8, "ε2": 13}, "dip_in_reflectance": {"wavelength_nm": 410, "reflectance_percent": 35}, "interband_ε2": {"0.5 eV": 89, "0.75 eV": 50, "1 eV": 35, "1.25 eV": 29, "1.5 eV": 24, "2 eV": 13, "3 eV": 8.1, "5 eV": 8.4}, "plasmonic_quality_−ε1/ε2_at_633_nm": 0.3, "colour_CIELAB": {"L*": 76, "a*": -1, "b*": 10, "C*": 10}, "sunlight_absorbed_by_an_opaque_piece_percent": 42, "daylight_through_a_10_nm_film_percent": 35, "width_of_hyperbolic_range_eV": 0.0, "absorption_of_a_small_sphere_in_water_um2_per_um3": {"400 to 700 nm": 23, "700 to 1350 nm": 5.6}, "mean_interband_ε2_from_800_to_2500_nm": 40}, "structure": {"cell": {"a": 7.548, "c": 3.71}, "sites": [["Y", "2a", 0, 0, 0], ["Sc", "4h", 0.1552, 0.6552, 0.5], ["Pd", "4g", 0.3653, 0.8653, 0]], "relaxed_in": "r²SCAN", "starting_structure": "a calculated one from the Alexandria database"}, "ground_state": {"method": "r²SCAN", "program": "dft", "energy_above_hull_meV_per_atom": 99, "magnetic_order": "none"}, "notes_on_the_results": {"notes": ["The free electrons' plasma energy is 2.48 eV (2.1 across c and 3.1 along c). The plasmon is given for light polarised along c, where the crystal conducts best. That polarisation's ε₁ first rises through zero at 2.92 eV, but with an ε₂ of 6.0 that is too damped to count as a plasmon. The lowest zero that is sharp, or has little loss, is the plasmon at 10.20 eV.", "Up to 8 eV, the mean ε₂ of the transitions between bands has a local peak of 13 at 4.0 eV. For light polarised along c, the ε₂ of the transitions between bands is already over 1 at 0.3 eV, the lowest energy that is looked at, so no onset is given. A clear window, in which it stays under 1 just above the plasmon, is looked for only where the plasmon lies under 5 eV.", "At 633 nm, depending on the polarisation, it reflects 52% across c and 58% along c, a contrast of 6 points.", "Between 0.5 and 5 eV, a small sphere of it in water absorbs with its most prominent peak at 2.84 eV, where its cross-section for each volume is 32 μm² per μm³ and ε is −1.4 + 6.3i for the polarisation that absorbs most. By 5 eV that cross-section has risen further, to 64. The sphere's plasmon needs ε₁ near −3.5 and a small ε₂.", "From 2.65 eV to 2.91 eV, ε₁ is negative for one polarisation and positive for another, and that is the widest of several such stretches. But to count as hyperbolic it has to be larger in size than ε₂ in both, and no such range is 0.05 eV wide. Within that stretch it comes nearest at 2.87 eV, where ε is 1.2 + 9.1i across c and −0.86 + 6.1i along c."]}, "run_times": {"this_property": ["r²SCAN single point with independent-particle optics (10 atoms, 256 k-points, 182 bands, k·p interpolation between the k-points): 2.5 min on 4 vCPUs (Intel Xeon)."]}}